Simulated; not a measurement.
{"formula": "Nb2MoIr", "space_group": "P4/mmm", "property": "Bader charges", "method": {"name": "r²SCAN, with Bader's analysis of the density", "program": "our DFT code", "known_error": "In our tests on over 100 crystals, our DFT code's and VASP's mean charges of an element differed by 0.01 e in the median, and by about 0.3 e at most, in perchlorates, where our DFT code's match a calculation with all the electrons."}, "notes": ["A Bader charge is not an oxidation state: in a salt it's usually smaller, and in an alloy it also counts how the atoms share the space.", "Our own script averages the atoms' charges, and gives any maximum of the density on a bond between two like atoms of a non-metal or metalloid to those atoms.", "Electrons between the atoms, as in an electride, count as an atom's unless the density has a maximum there.", "The values leave out spin–orbit coupling."], "structure": {"cell": {"a": 3.233, "c": 6.288}, "sites": [["Nb", "2g", 0, 0, 0.246], ["Mo", "1c", 0.5, 0.5, 0], ["Ir", "1d", 0.5, 0.5, 0.5]], "relaxed_in": "r²SCAN", "starting_structure": "a calculated one from the Alexandria database"}, "values": {"mean_charges_e": {"Nb": 1.0, "Mo": -0.49, "Ir": -1.52}, "mean_basin_volumes_Å3": {"Nb": 13.7, "Mo": 17.4, "Ir": 20.9}}, "ground_state": {"method": "r²SCAN", "program": "our DFT code", "energy_above_hull_meV_per_atom": 67, "magnetic_order": "none"}, "notes_on_the_results": {"notes": ["The remaining notes are on the crystal's structure and ground state.", "Another structure of this formula, one built by analogy with a form of Ta₂MoIr, in space group Fm-3m, lies 10 meV per atom below the crystal."]}, "run_times": {"this_property": ["Our DFT code, r²SCAN single point with Bader charges (4 atoms, 3,150 k-points): 17 s on 4 vCPUs (AMD EPYC)."]}}